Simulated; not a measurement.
{"formula": "CoCO3", "space_group": "R-3c", "property": "relaxed structure and ground state", "method": {"name": "optB88-vdW", "program": "VASP 6.6.1", "in_general": "The crystal is relaxed with density functional theory in VASP, a plane-wave PAW code, using optB88-vdW, a nonlocal van der Waals functional, with spin. DFT starts from a learned potential's guess (PET-MAD or PET-OMat) where that lies near the starting structure, and from the starting structure too where the guess goes far. A few collinear magnetic orders are tried wherever a moment survives, and the relaxation keeps the starting symmetry unless such an order lowers it. All this is at 0 K, for perfectly ordered crystals, without zero-point energy, spin–orbit coupling or a Hubbard U. VASP gives the energies, forces and stresses, and our own optimiser moves the atoms and the cell, with the stress corrected for the finite cutoff.", "caveats": ["This functional's exchange is a GGA's, which makes a magnetic insulator's gap far too narrow, or closes it. In our test rev-vdW-DF2 gave NiCl₂ 1.0 eV, where HSE06 gave 4.2."]}, "notes": ["This functional's exchange is a GGA's, which makes a magnetic insulator's gap far too narrow, or closes it. In our test rev-vdW-DF2 gave NiCl₂ 1.0 eV, where HSE06 gave 4.2."], "structure": {"cell": {"a": 4.676, "c": 14.803}, "sites": [["Co", "6b", 0, 0, 0], ["C", "6a", 0, 0, 0.25], ["O", "18e", 0.2772, 0, 0.25]], "relaxed_in": "optB88-vdW", "starting_structure": "a measured one from the Crystallography Open Database", "before_relaxation": {"space_group": "R-3c", "cell": {"a": 4.662, "c": 14.963}, "sites": [["Co", "6b", 0, 0, 0], ["C", "6a", 0, 0, 0.25], ["O", "18e", 0.2766, 0, 0.25]]}}, "values": {"volume_Å3_per_atom": 9.34, "density_g_per_cm3": 4.23, "formation_energy_eV_per_atom": -1.26, "band_gap_eV": 0.46, "least_direct_gap_eV": 0.61, "magnetic_order": "antiferromagnetic", "net_spin_moment_μB_per_formula_unit": 0.0, "largest_atomic_spin_moment_μB": 2.47}, "measured": ["Measured at an unlisted temperature: a = 4.662 Å and c = 14.963 Å (Pertlik, Acta Crystallographica C, 1986; COD 9007713). The relaxed volume is 0.5% smaller. In the measured cell, the relaxed fractional coordinates put every atom within 0.01 Å of its measured place."], "notes_on_the_results": {"notes": ["Relaxed CoCO₃: space group R-3c, 10 atoms in the primitive cell, 9.34 Å³ per atom, 4.23 g/cm³", "Neighbours: Co has 6 O at 2.10 Å [CoO₆ octahedron]. C has 3 O at 1.30 Å. O has 1 C at 1.30 Å and 2 Co at 2.10 Å. The shortest Co–Co distance is 3.66 Å.", "Formation energy: −1.260 eV per atom, from ferromagnetic hcp Co (space group P6_3/mmc), graphite (space group P6_3/mmc) and O₂ molecules.", "Magnetism: antiferromagnetic, with no net moment. Spins are opposed in all of the Co–Co pairs at 3.66 Å and in none at 4.68 Å. The spins form alternating (001) layers, 2.5 Å apart. The moments within atomic spheres, whose radii are about 0.4 of each atom's shortest bond and so grow with it, are Co ±2.47 μB.", "This is the lowest state found from seven collinear starts. On the structure relaxed from parallel spins, rougher runs with fewer k-points give the states these energies in meV per Co, by the share of Co–Co pairs that are opposed: this order (all at 3.66 Å and none at 4.68 Å), −22; 1/3 at 3.66 Å and 2/3 at 4.68 Å, −16.2; 2/3 at 3.66 Å and 2/3 at 4.68 Å, −14.6; half at 3.66 Å and 2/3 at 4.68 Å, −14.0; parallel, 0. With the full k-points, and relaxed only where that promised a gain, this state lies 22 meV per Co below parallel spins. Relaxing this order promised next to no gain, so its structure is the one to which the parallel start relaxed. The list leaves out further states, from −12.0 up.", "Band gap (optB88-vdW): 0.46 eV, indirect, from a point near k = (0.08, 0.37, 0.92) to the zone-boundary point k = (0, 0, 1.5). The least direct gap is 0.61 eV, at the zone-boundary point k = (0, 0, 1.5). Here k is in the reciprocal axes of the conventional cell."]}, "run_times": {"this_calculation": ["VASP, optB88-vdW single point, 9 runs (10 atoms): from 27 s (108 k-points, light settings) to 2.1 min (245 k-points, spin-polarised) on 16 vCPUs, summing to 9.2 min.", "VASP, optB88-vdW single point, 5 runs (20 atoms, spin-polarised, light settings): from 69 s (50 k-points) to 2.6 min (54 k-points) on 32 vCPUs, summing to 9.4 min.", "The learned potential PET-OMat, finite-difference Hessian to precondition DFT's relaxation (10 atoms): 8 s on 4 vCPUs (AMD EPYC).", "VASP, optB88-vdW relaxation (10 atoms, 100 k-points, spin-polarised, 4 steps): 3.0 min on 16 vCPUs (Intel Xeon).", "VASP, optB88-vdW single point with band energies (10 atoms, 245 k-points, bands at 314 k-points, spin-polarised): 6.3 min on 16 vCPUs (Intel Xeon).", "Together these used 10 vCPU-hours."]}}